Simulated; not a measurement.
{"formula": "ZrTiCuIn", "space_group": "P4mm", "property": "magnetic ground state among collinear orders", "method": {"name": "r²SCAN", "program": "dft", "known_error": "On metals with no moment on V to Ni or in an f shell in our tests, it told rightly whether a magnet has a net moment or is an antiferromagnet in 4 of 7, gave moments to 7 of 18 that have no magnetic order, and made weak magnets' moments several times too large. Its competing phases and elements may have used any of our builds. Put on one zero, their energies agreed within 0.13 meV per atom in nine of ten, but about one magnetic run in fifty ended in another state."}, "notes": ["The moments are spins alone, and a site's is that within a sphere whose radius is about 0.4 of its atom's shortest bond.", "r²SCAN can give a metal moments that are too large, or that the real one lacks, and can choose the wrong order."], "caution": "Some of these results are doubtful; see the notes after them.", "structure": {"cell": {"a": 3.142, "c": 7.375}, "sites": [["Zr", "1a", 0, 0, 0], ["Ti", "1a", 0, 0, 0.4337], ["Cu", "1b", 0.5, 0.5, 0.2425], ["In", "1b", 0.5, 0.5, 0.7042]], "relaxed_in": "r²SCAN", "starting_structure": "a calculated one from the Alexandria database"}, "values": {"magnetic_order": "antiferromagnetic", "kind_of_order_is_decided_in_this_method": true, "net_moment_μB_per_formula_unit": 0.0, "site_moments_μB": {"Zr": [0.1, -0.1], "Ti": [0.78, -0.78], "Cu": [0.06, -0.06]}, "list_of_orders": [{"order": "the ground state's order (spins opposed in none of the Ti–Ti pairs at 3.12 Å, none at 4.42 Å and all at 7.45 Å)", "energy_meV_per_magnetic_atom": -24}, {"order": "parallel spins", "energy_meV_per_magnetic_atom": 0}, {"order": "spins opposed in half of the Ti–Ti pairs at 3.12 Å, all at 4.42 Å and all at 7.45 Å", "energy_meV_per_magnetic_atom": 32}, {"order": "spins opposed in half of the Ti–Ti pairs at 3.12 Å, all at 4.42 Å and none at 7.45 Å", "energy_meV_per_magnetic_atom": 36}, {"order": "spins opposed in all of the Ti–Ti pairs at 3.12 Å, none at 4.42 Å and all at 7.45 Å (0.4 μB on Ti)", "energy_meV_per_magnetic_atom": 56}]}, "ground_state": {"method": "r²SCAN", "program": "dft", "energy_above_hull_meV_per_atom": 96}, "notes_on_the_results": {"notes": ["By their coarse meshes of k-points, the list's energies can be several meV off.", "Spins are parallel out to 7.02 Å, and opposed in all of the Ti–Ti pairs at 7.38 Å and in all at 8.02 Å. The spins form alternating (001) layers, 7.4 Å apart.", "This is the lowest state found from eight collinear starts. The list's distances and energies, per Ti, are from rougher runs with fewer k-points, on the structure relaxed from parallel spins. With the two compared states relaxed and with the full k-points, this state lies 23 meV per Ti below parallel spins. The list leaves out further states, from +37 up."]}}